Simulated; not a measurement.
{"formula": "Bi2Ga2Al2O9", "space_group": "Pbam", "property": "spin–orbit splittings at the band edges", "method": {"name": "r²SCAN with spin–orbit coupling", "program": "dft", "known_error": "In our tests on 11 semiconductors with no atom heavier than tellurium, r²SCAN's split-off energies were typically 5% under the measured ones (in Carrier and Wei, arXiv:cond-mat/0403409), while its gaps are usually too narrow, and its spin splittings have had only one test against measurement (Sakano et al., arXiv:1205.3005)."}, "notes": ["The bands, and so the gap, were made self-consistent with spin–orbit coupling, with no atom moved.", "The crystal has an inversion, which with time reversal keeps every level twofold, so no band's spins are split.", "Coordinates of k are in the reciprocal axes of the conventional cell.", "The remaining notes are on the crystal's structure and ground state.", "With spin–orbit coupling a gap in r²SCAN is usually too narrow, so it needn't be nearer the real one than the gap without."], "structure": {"cell": {"a": 7.843, "b": 8.255, "c": 5.833}, "sites": [["Bi", "4g", 0.1766, 0.3276, 0], ["Ga", "4e", 0, 0, 0.2614], ["Al", "4h", 0.1455, 0.6591, 0.5], ["O", "2d", 0, 0.5, 0.5], ["O", "4g", 0.1489, 0.0646, 0], ["O", "4h", 0.142, 0.0887, 0.5], ["O", "8i", 0.1272, 0.7863, 0.251]], "relaxed_in": "r²SCAN", "starting_structure": "a calculated one from the Alexandria database"}, "values": {"r²SCAN_gap_without_the_coupling_eV": 3.54, "r²SCAN_gap_with_the_coupling_eV": 3.34, "valence_top_at": "near k = (0, 0.25, 0)", "conduction_bottom_at": "zone-boundary point k = (0, 0, 0.5)", "valence_spin_splitting_meV": 0, "valence_spin_splitting_coefficient_α_eV_Å": 0, "conduction_spin_splitting_meV": 0, "conduction_spin_splitting_coefficient_α_eV_Å": 0}, "ground_state": {"method": "r²SCAN", "program": "dft", "energy_above_hull_meV_per_atom": 13, "magnetic_order": "none"}, "notes_on_the_results": {"notes": ["Without the coupling, neither edge is a threefold level that lies clear of the other bands, so no split-off energy is given.", "The remaining notes are on the crystal's structure and ground state.", "The crystal lies 13 meV per atom above another structure of this formula, one from the Materials Project in space group Pbam too but with its atoms arranged differently.", "Without spin–orbit coupling, a wide gap in r²SCAN of an oxide of Bi is typically within about 10% of the measured edge of absorption."]}, "run_times": {"this_property": ["r²SCAN+SOC single point with band energies (30 atoms, 24 k-points, with a search for the band edges over many further k-points): 22 s on 16 vCPUs (AMD EPYC)."]}}